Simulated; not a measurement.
{"formula": "V3Fe", "space_group": "Pm-3n", "property": "pair of antisites", "of": {"defect": "Fe and V on each other's sites", "charge": 0}, "method": {"name": "r²SCAN supercell, relaxed in a fixed cell", "program": "dft", "known_error": "It wasn't checked against measurement; in our tests larger cells changed it by up to 0.52 eV, and may change it by more where the two atoms aren't neighbours or leave their sites."}, "notes": ["Two nearby atoms of unlike elements, from among Fe and V, were exchanged in an antiferromagnetic supercell of 64 atoms that repeats every 9.3 Å, and all atoms were relaxed in the fixed cell.", "The remaining notes are on the crystal's structure and ground state.", "A real form can lie above another if it is made at high pressure or temperature. DFT can also misrank two forms, as r²SCAN puts rutile above anatase, and hcp Co above bcc.", "r²SCAN puts the magnetic metals Cr, Fe and Co too low in energy beside many of their compounds, so one that has been made can seem unstable, most of all where that element is among its competing phases.", "r²SCAN can give a metal moments that are too large, or that the real one lacks, and can choose the wrong order."], "structure": {"cell": {"a": 4.64}, "sites": [["V", "6c", 0.25, 0, 0.5], ["Fe", "2a", 0, 0, 0]], "relaxed_in": "r²SCAN", "starting_structure": "a calculated one from the Materials Project"}, "values": {"energy_to_exchange_two_nearby_atoms_eV": 0.81}, "ground_state": {"method": "r²SCAN", "program": "dft", "energy_above_hull_meV_per_atom": 13, "magnetic_order": "antiferromagnetic"}, "notes_on_the_results": {"notes": ["The pair is Fe–V (2.59 Å), whose exchange takes 0.81 eV.", "The mean distance to the atoms that were nearest to each site goes from 2.59 to 2.62 Å with V on Fe's site (1 Fe and 11 V) and from 2.50 to 2.48 Å with Fe on V's site (3 V and 3 Fe, which end at 2.30 to 2.60 Å).", "The exchanged atoms' moments: Fe +1.8 μB, against −1.6 on its own site. Each is counted in a sphere whose size follows the atom's shortest bond, so part of a change can come from that. It has a net moment of 2.23 μB.", "A learned potential (PET-OMat) gave DFT its first guess, and found no other low minimum by pushing the atoms around this pair, leaving aside any in which it goes back.", "The remaining notes are on the crystal's structure and ground state.", "The crystal lies 13 meV per atom above another structure of this formula, one built by analogy with a form of Mn₃Fe, in space group P4/mmm."]}, "run_times": {"this_property": ["The learned potential PET-OMat, relaxations of a supercell with an antisite pair (64 atoms, 1 defect position): 24 s on 16 vCPUs (AMD EPYC).", "r²SCAN relaxation in a fixed cell, 3 runs (64 atoms, 3×3×3 k-mesh, spin-polarised): from 4.6 min (5 steps) to 5.3 min (4 steps) on 16 vCPUs (AMD EPYC), summing to 15 min.", "r²SCAN single point, 4 runs (spin-polarised): from 27 s (16 atoms, 1,024 k-points) to 3.5 min (64 atoms, 3×3×3 k-mesh) on 16 vCPUs (AMD EPYC), summing to 9.4 min.", "r²SCAN single point (16 atoms, 108 k-points, spin-polarised): 21 s on 4 vCPUs (AMD EPYC).", "r²SCAN single point (64 atoms, 256 k-points, spin-polarised): 14 min on 32 vCPUs (Intel Xeon).", "Together these used 14 vCPU-hours.", "Its runs, timed or not, include those on the perfect crystal."]}}